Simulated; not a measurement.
{"formula": "Sr3Mg2Sn4", "space_group": "C2/m", "property": "Mössbauer parameters", "of": {"nucleus": "119Sn"}, "method": {"name": "r²SCAN", "program": "dft", "known_error": "In our tests its isomer shifts missed 27 measured ones by 0.12 mm/s on average, and its splittings were typically a quarter off, and too large for tin(II)."}, "notes": ["The parameters are for atoms at rest. Velocities are for the γ ray of 23.87 keV. The splitting has the sign of eQVzz, for the excited level's tabulated quadrupole moment Q of −132 mb (Stone, IAEA, INDC(NDS)-0833, 2021). A site's number counts its element's sites in the structure's order.", "The isomer shift is against CaSnO₃ or SnO₂, from the density at the nucleus by a straight line that is fitted to the measured shifts of 27 sites. How well it ranks similar crystals hasn't been tested.", "Spin–orbit coupling is left out, which can move the gradients at and beside Sn. In our tests it moved some heavy elements' by next to nothing, and Bi's in Bi₂Se₃ by over half."], "values": {"sites": {"Sn1": {"isomer_shift_mm_per_s": 1.93, "quadrupole_splitting_mm_per_s": -1.9, "Vzz_1e21_V_per_m2": 22.8, "asymmetry": 0.16, "Vzz_axis": "towards a neighbouring Sn"}, "Sn2": {"isomer_shift_mm_per_s": 2.05, "quadrupole_splitting_mm_per_s": 1.95, "Vzz_1e21_V_per_m2": -23.2, "asymmetry": 0.29, "Vzz_axis": "at 52° to its shortest bond (to Mg)"}}, "mean_isomer_shift_mm_per_s": 1.99}, "structure": {"cell": {"a": 12.773, "b": 4.773, "c": 9.424, "beta": 105.46}, "sites": [["Sr", "2a", 0, 0, 0], ["Sr", "4i", 0.3881, 0, 0.299], ["Mg", "4i", 0.3021, 0, 0.6274], ["Sn", "4i", 0.0799, 0, 0.404], ["Sn", "4i", 0.2915, 0, 0.9335]], "relaxed_in": "r²SCAN", "starting_structure": "a calculated one from the Alexandria database"}, "ground_state": {"method": "r²SCAN", "program": "dft", "energy_above_hull_meV_per_atom": 18, "magnetic_order": "none"}, "notes_on_the_results": {"notes": ["By Löwdin's projections, Sn1's valence shell holds 1.46 s and 3.55 p electrons, of which the p orbital along the axis of Vzz holds 0.92 electrons, and the two across it 1.31 each on average; Sn2's valence shell holds 1.42 s and 3.07 p electrons, of which the p orbital along the axis of Vzz holds 1.27 electrons, and the two across it 0.90 each on average. These counts move charge from anions to cations, so they compare only between sites with like neighbours, and to about 0.03 electron. In our tests such counts followed large changes of a gradient, but not always those of about 10%. In a few test crystals an s electron was worth about +3.6 mm/s of shift, and a p electron −0.4."]}, "run_times": {"this_property": ["r²SCAN single point with electric field gradients, 2 runs (9 atoms): 18 s (768 k-points) and 36 s (1,600 k-points) on 16 vCPUs (AMD EPYC).", "r²SCAN single point (9 atoms, 384 k-points): 16 s on 16 vCPUs (AMD EPYC).", "Together these used 19 vCPU-minutes."]}}